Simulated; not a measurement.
{"formula": "LaI4", "space_group": "P-1", "property": "relaxed structure and formation energy", "method": {"name": "r²SCAN+rVV10", "program": "our DFT code", "known_error": "On layered crystals in our tests, it missed measured formation enthalpies by 0.08 eV per atom and volumes by 1.9% on average. Its competing phases and elements may have used any of our builds. Put on one zero, their energies agreed within 0.13 meV per atom in nine of ten, but about one magnetic run in fifty ended in another state."}, "notes": ["The values with spin–orbit coupling rest on a further run, with no atom moved. All the others leave it out. In our tests on six compounds, our DFT code and VASP differed by 0.01 eV per atom on average in the coupling's effect on the formation energy.", "The hull is built from a list of measured and predicted phases of these elements, in the same method. Most of those were relaxed by a learned potential and then loosely by DFT, which in a few left the potential's cell as it was.", "A label such as I1 counts that element's sites, in the structure's order.", "The formation energy is relative to double hcp La and solid I₂.", "Our list of phases has no other structure of this formula, so none was compared.", "The gap of a halide in r²SCAN+rVV10 is typically 25 to 35% too narrow, by our tests.", "With spin–orbit coupling a gap in r²SCAN+rVV10 is usually too narrow, so it needn't be nearer the real one than the gap without."], "structure": {"cell": {"a": 7.796, "b": 8.376, "c": 8.151, "alpha": 67.99, "beta": 69.75, "gamma": 62.86}, "sites": [["La", "2i", 0.1519, 0.1961, 0.0038], ["I", "2i", 0.0881, 0.5813, 0.6785], ["I", "2i", 0.1548, 0.0005, 0.7406], ["I", "2i", 0.3253, 0.4704, 0.1154], ["I", "2i", 0.4174, 0.8584, 0.2594]], "relaxed_in": "r²SCAN+rVV10", "before_relaxation": {"source": "a calculated one from the Open Quantum Materials Database", "space_group": "P-1", "cell": {"a": 7.995, "b": 8.425, "c": 8.528, "alpha": 71.74, "beta": 74.03, "gamma": 63.46}, "sites": [["La", "2i", 0.1605, 0.1891, 0.0037], ["I", "2i", 0.0599, 0.5664, 0.7123], ["I", "2i", 0.1083, 0.0117, 0.753], ["I", "2i", 0.3332, 0.4779, 0.101], ["I", "2i", 0.4413, 0.8843, 0.2474]]}}, "values": {"formation_energy_eV_per_atom": -1.386, "energy_above_hull_meV_per_atom": 32, "cohesive_energy_eV_per_atom": 3.39, "band_gap_eV": 1.85, "gap_is_direct": false, "least_direct_gap_eV": 1.87, "density_g_per_cm3": 5.0, "volume_Å3_per_atom": 42.91, "magnetic_order": "none", "formation_energy_with_spin_orbit_eV_per_atom": -1.373, "band_gap_with_spin_orbit_eV": 1.74, "least_direct_gap_with_spin_orbit_eV": 1.77, "dimensions_of_bonding": 2, "is_polar": false, "nearest_neighbours_Å": {"I–I": 2.86, "La–I": 3.14}, "neighbours": {"La": "8 I at 3.14 to 3.68 Å", "I1": "1 I at 3.22 Å and 2 La at 3.27 and 3.28 Å", "I2": "2 La at 3.14 and 3.22 Å (100° apart)", "I3": "2 I at 2.86 and 3.22 Å (172° apart) and 2 La at 3.63 and 3.68 Å", "I4": "2 La at 3.14 and 3.23 Å (100° apart)"}, "lowest_mixture_of_other_formulas": [{"formula": "LaI3", "space_group": "Cmcm", "share_of_atoms": 0.8, "formation_energy_eV_per_atom": -1.773, "structure_is_from": "the Materials Project"}, {"formula": "I2", "share_of_atoms": 0.2}], "energy_above_that_mixture_meV_per_atom": 32}, "notes_on_the_results": {"notes": ["DFT reaches this structure both by itself and after a learned potential has taken the relaxation's first steps. No distortion of lower symmetry was looked for, except any that an order of spins or orbitals brings, so the crystal may be unstable against one.", "Through its 8 I, La shares a face with 1 La, and edges with 2 La.", "The strongest bonds, judged by their lengths, form layers, and the shortest contact between those is I–I at 4.09 Å.", "No moments survive from a start with parallel spins.", "The band gap is indirect, from a point near k = (0, 0.11, 0.33) to the zone-boundary point k = (0, 0.5, 0.5). The least direct gap lies at a point near k = (0, 0.22, 0.42). Here k is in the reciprocal axes of the conventional cell."]}, "run_times": {"relaxation_and_ground_state": ["The learned potential PET-MAD, first guess at the structure, which DFT may not use (10 atoms): 15 s on 4 vCPUs (AMD EPYC).", "Our DFT code, r²SCAN+rVV10 single point, 2 runs (10 atoms, 3×3×3 k-mesh, spin-polarised): 10 to 11 s each on 16 vCPUs (Intel Xeon).", "Our DFT code, r²SCAN+rVV10 single point (10 atoms, 3×3×3 k-mesh): 21 s on 4 vCPUs (Intel Xeon).", "Our DFT code, r²SCAN+rVV10 relaxation, 4 runs (10 atoms): from 15 s (18 k-points, 9 steps) to 26 s (3×3×3 k-mesh, 10 steps) on 16 vCPUs (Intel Xeon), summing to 79 s.", "Our DFT code, r²SCAN+rVV10 single point with band energies, 2 runs (10 atoms, 3×3×3 k-mesh): 11 s (bands at 38 k-points) and 18 s (bands at 106 k-points) on 16 vCPUs (Intel Xeon).", "Our DFT code, r²SCAN+rVV10+SOC single point with band energies, 2 runs (10 atoms, 3×3×3 k-mesh): 23 s (with a search for the band edges over many further k-points) and 29 s (bands at 16 k-points) on 16 vCPUs (Intel Xeon).", "Together these used 51 vCPU-minutes."]}}